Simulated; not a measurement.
{"reaction": "As(NMe2)3 + HF → AsF(NMe2)2 + HNMe2", "what": "Exchange of NMe2 in tris(dimethylamino)arsine with HF, in the gas", "ligands": {"NMe2": "dimethylamido"}, "about": "Each species is calculated as one uncharged molecule in vacuum, in its lowest form found, whatever its form in a real solid, liquid or vapour. Molecules are chosen to fill series, and some have never been made.", "series": ["Exchange of NMe2 in M(NMe2)3 with HF, in the gas", "Exchange of X in AsX3 with HF, in the gas", "Exchange of NMe2 in As(NMe2)3 with a co-reactant, in the gas"], "method": {"program": "The DFT code, in Gaussian basis sets, with all electrons and scalar relativity (X2C).", "structures": "Shapes, conformers and spins were searched with the learned potential OrbMol-v2. The lowest few of each spin were then relaxed in PBE0-D3(BJ), which also gave the harmonic vibrations. That used x2c-TZVPPall on C and H, and the energies' basis on other atoms.", "energies": "Single points on those structures, each with a search for lower electronic states, in x2c-TZVPPall (quadruple zeta from K on) with added diffuse functions, and with no counterpoise correction. Open shells are unrestricted, and so is a singlet where that lowers it. Each species has the spin that is lowest in ωB97M-V, which is the main method. ωB97M(2) is a double hybrid.", "CCSD(T)": "On restricted Hartree–Fock orbitals, in x2c-TZVPPall, plus MP2's change on going to x2c-QZVPPall with added diffuse functions. Hf to Hg instead have cc-pwCVTZ-PP and cc-pwCVQZ-PP, with core potentials. The valence is correlated, with any shells just under it, and the rest is frozen. It isn't extrapolated to a complete basis.", "thermal_terms": "An ideal gas at 1 bar, of rigid rotors with PBE0-D3(BJ)'s unscaled harmonic vibrations. The entropy of modes under about 100 cm⁻¹ is damped by Grimme's formula. Only one conformer counts, so entropies and free energies of floppy molecules are rough. All the methods share these terms, and the spin–orbit shift.", "charges_and_bond_orders": "Intrinsic charges and spin populations come from the DFT code's own form of intrinsic atomic orbitals, and bond orders are Wiberg–Mayer indices in similar orbitals.", "spin_orbit_coupling": "Only degenerate radicals' first-order lowering is counted, from their PBE0 orbitals, or for a free atom from the DFT code's built-in PBE atom."}, "check_against_measurements": "This reaction counts as unchecked, as the check had too few cases like it. On 30 measured exchange enthalpies (nearly all the mean, per ligand, of replacing all of a centre's halides, methyls or hydrides with HF or water), ωB97M-V is off by a mean of 5 kJ/mol (11%), and passes the marks that were set beforehand.", "check_of_the_search": "Of 139 random reactions that were searched again, with 2.5 times the effort and other random starts, 0 of 263 species and 2 of 32 saddles came out over 4 kJ/mol lower. The largest fall in a barrier was 41 kJ/mol (13%). The reaction enthalpies moved by a mean of 0.1 kJ/mol (0.04%). That leaves out 1 whose repeat hadn't ended.", "products_less_reactants": {"enthalpy_at_298_K_kJ_per_mol": {"ωB97M-V": -53.4, "PBE0-D3(BJ)": -48.1, "r²SCAN-D4": -58.0, "ωB97M(2)": -49.2, "CCSD(T)": -40.1}, "agreement": "The 5 values agree on its sign. They span 18 kJ/mol, or 34% of ωB97M-V's.", "its_parts_kJ_per_mol": {"ωB97M-V electronic energy": -58.1, "spin–orbit shift": 0.0, "PBE0-D3(BJ) zero-point energy": 8.2, "heating to 298 K": -3.5}, "PBE0-D3(BJ)_entropy_at_298_K_J_per_mol_K": 44, "ωB97M-V_Gibbs_energy_at_1_bar_kJ_per_mol": {"298 K": -67, "500 K": -76, "700 K": -84}, "D3(BJ)_dispersion's_part_of_PBE0's_value_kJ_per_mol": 16.5}, "barrier": {"path": "One step, in the reactant's spin, in which one molecule of the co-reactant binds to the centre, and passes a hydrogen to the leaving ligand's donor atom. No other mechanism was searched, and one may be faster. Any complex of the two reactants isn't calculated here. Where a Lewis acid meets a base such as NH3 or H2O, the barrier from their complex can be higher by 100 kJ/mol or more.", "search": "It's the lowest found in 32 tries with the learned potential OrbMol-v2, refined in PBE0-D3(BJ). It was followed downhill to both sides in PBE0-D3(BJ) too.", "check_against_measurements": "This kind of step is unchecked, as the check had no such case. A check on 9 measured activation energies (of β-hydride elimination from alkyls of B, Al and Ga, and of the decay of SiH4, Si2H6 and GeH4) missed its marks, as only 5 gave a saddle in PBE0. With ωB97M-V added for such saddles, 9 of the same cases give one, and ωB97M-V is off by a mean of 10 kJ/mol (6.3%), and most on Si2H6, whose saddle lies under its products. Its changes between like molecules are 83% off, and too few are clear for a verdict.", "notes": ["The saddle lies below the separate reactants, which first bind to each other."], "from_the_separate_reactants_to_the_saddle_without_tunnelling": {"enthalpy_at_298_K_kJ_per_mol": {"ωB97M-V": -0.9, "PBE0-D3(BJ)": -1.2, "r²SCAN-D4": -13.5, "ωB97M(2)": 2.6, "CCSD(T)": 10.0}, "agreement": "The 5 values disagree on its sign. They span 24 kJ/mol.", "its_parts_kJ_per_mol": {"ωB97M-V electronic energy": -7.1, "spin–orbit shift": 0.0, "PBE0-D3(BJ) zero-point energy": 12.0, "heating to 298 K": -5.7}, "PBE0-D3(BJ)_entropy_at_298_K_J_per_mol_K": -146, "ωB97M-V_Gibbs_energy_at_1_bar_kJ_per_mol": {"298 K": 43, "500 K": 73, "700 K": 103}, "D3(BJ)_dispersion's_part_of_PBE0's_value_kJ_per_mol": -8.9}, "saddle_in_PBE0-D3(BJ)": {"imaginary_wavenumber_cm⁻¹": 119, "breaking": [{"bond": "F–H", "length_Å": 1.485, "order": 0.16}, {"bond": "As–N", "length_Å": 2.061, "order": 0.58}], "forming": [{"bond": "N–H", "length_Å": 1.067, "order": 0.68}, {"bond": "As–F", "length_Å": 2.304, "order": 0.18}], "moving_hydrogen's_intrinsic_charge_e": 0.35, "centre's_intrinsic_charge_e": 1.0, "atoms_Å": "As 0.000 0.000 0.000; C -2.580 -0.327 1.213; N -1.628 0.611 0.649; C -1.489 1.771 1.511; H -2.697 -1.205 0.585; H -3.545 0.184 1.305; H -2.286 -0.689 2.206; H -1.224 1.499 2.543; H -2.441 2.310 1.547; H -0.729 2.451 1.130; C -1.992 -0.485 -2.257; N -0.809 -1.018 -1.599; C 0.261 -1.351 -2.530; H -1.712 0.343 -2.909; H -2.694 -0.120 -1.510; H -2.468 -1.262 -2.859; H -0.103 -2.032 -3.303; H 0.637 -0.441 -3.003; H 1.070 -1.835 -1.984; C 1.741 1.885 -1.151; N 0.358 1.574 -0.917; C -0.564 2.504 -1.505; H 1.992 1.893 -2.222; H 2.008 2.871 -0.747; H 2.381 1.143 -0.665; H -1.587 2.224 -1.257; H -0.465 2.545 -2.600; H -0.394 3.523 -1.131; F -0.646 -2.158 0.485; H -0.983 -1.824 -0.923"}}, "rates": {"method": "Transition-state theory for this one path, with no tunnelling or recrossing, for a free precursor molecule in 100 Pa of the co-reactant. It's capped where the step or its reverse would outrun the collisions of hard spheres 5 Å across. Where the two bind by over about 90 kJ/mol, most of the precursor can be held as their complex, and reacts more slowly than this. It's the forward rate alone, in the high-pressure limit, so a small molecule at a reactor's pressure can be far slower, and a surface far faster. The rates aren't checked against measurements, and an error of 10 kJ/mol changes one 8-fold at 300 °C. The methods share their entropies, whose error can be tenfold too, and isn't in the spread.", "200 °C": {"log10_of_the_rate_per_s": {"ωB97M-V": 2.4, "PBE0-D3(BJ)": 2.4, "r²SCAN-D4": 3.8, "ωB97M(2)": 2.0, "CCSD(T)": 1.2}, "spread_across_methods_in_powers_of_ten": 2.6, "in_ωB97M-V": {"set_by": "the saddle", "ΔH_kJ_per_mol": -2, "log10_of_the_prefactor_of_exp(−ΔH/RT)_per_s": 2.1}}, "300 °C": {"log10_of_the_rate_per_s": {"ωB97M-V": 2.4, "PBE0-D3(BJ)": 2.5, "r²SCAN-D4": 3.6, "ωB97M(2)": 2.1, "CCSD(T)": 1.4}, "spread_across_methods_in_powers_of_ten": 2.1, "in_ωB97M-V": {"set_by": "the saddle", "ΔH_kJ_per_mol": -3, "log10_of_the_prefactor_of_exp(−ΔH/RT)_per_s": 2.2}}, "400 °C": {"log10_of_the_rate_per_s": {"ωB97M-V": 2.5, "PBE0-D3(BJ)": 2.5, "r²SCAN-D4": 3.4, "ωB97M(2)": 2.2, "CCSD(T)": 1.6}, "spread_across_methods_in_powers_of_ten": 1.8, "in_ωB97M-V": {"set_by": "the saddle", "ΔH_kJ_per_mol": -3, "log10_of_the_prefactor_of_exp(−ΔH/RT)_per_s": 2.2}}}, "species": [{"species": "As(NMe2)3", "name": "tris(dimethylamino)arsine", "formula": "C6H18AsN3", "spin": "singlet", "starts_relaxed": {"by the learned potential": 32, "by DFT, until clearly higher": 1}, "in_PBE0-D3(BJ)": {"bonds_to_the_centre": [{"ligand": "NMe2", "count": 1, "distances_Å": {"As–N": 1.865}, "bond_order": 0.84, "relaxed_force_constant_N_per_m": 282, "ligand's_intrinsic_charge_e": -0.3}, {"ligand": "NMe2", "count": 2, "distances_Å": {"As–N": 1.843}, "bond_order": 0.88, "relaxed_force_constant_N_per_m": 266, "ligand's_intrinsic_charge_e": -0.3}], "angles_degrees": {"N–As–N": [95, 109]}, "centre's_charge_e": {"intrinsic": 0.9, "Bader": 1.49}, "dipole_moment_D": 0.53, "highest_filled_level_eV": -5.78, "orbital_gap_eV": 5.54, "zero_point_energy_kJ_per_mol": 648.7, "entropy_at_298_K_J_per_mol_K": 493, "strongest_harmonic_infrared_bands_[cm⁻¹,km/mol]": [[972, 312], [2960, 300], [2967, 131], [2978, 168], [3025, 219]], "atoms_Å": "As 0.000 0.000 0.000; C -2.446 -0.604 1.182; N -1.620 0.512 0.770; C -1.475 1.476 1.841; H -2.518 -1.338 0.381; H -3.454 -0.242 1.410; H -2.067 -1.113 2.083; H -1.063 1.039 2.764; H -2.457 1.893 2.086; H -0.824 2.292 1.529; C -1.854 -0.380 -2.189; N -0.779 -0.917 -1.396; C 0.095 -1.799 -2.125; H -1.495 0.174 -3.069; H -2.463 0.291 -1.584; H -2.498 -1.191 -2.551; H -0.456 -2.679 -2.479; H 0.550 -1.321 -3.006; H 0.902 -2.150 -1.479; C 1.814 1.885 -0.958; N 0.440 1.697 -0.569; C -0.482 2.562 -1.258; H 1.979 1.740 -2.036; H 2.147 2.900 -0.710; H 2.458 1.184 -0.422; H -1.501 2.355 -0.931; H -0.435 2.446 -2.350; H -0.257 3.611 -1.029"}}, {"species": "HF", "name": "hydrogen fluoride", "formula": "HF", "smiles": "F", "spin": "singlet"}, {"species": "AsF(NMe2)2", "name": "bis(dimethylamino)fluoroarsine", "formula": "C4H12AsFN2", "spin": "singlet", "starts_relaxed": {"by the learned potential": 32, "by DFT, until clearly higher": 2}, "in_PBE0-D3(BJ)": {"bonds_to_the_centre": [{"ligand": "F", "count": 1, "distances_Å": {"As–F": 1.774}, "bond_order": 0.61, "relaxed_force_constant_N_per_m": 319, "ligand's_intrinsic_charge_e": -0.56}, {"ligand": "NMe2", "count": 1, "distances_Å": {"As–N": 1.801}, "bond_order": 1.0, "relaxed_force_constant_N_per_m": 353, "ligand's_intrinsic_charge_e": -0.24}, {"ligand": "NMe2", "count": 1, "distances_Å": {"As–N": 1.85}, "bond_order": 0.87, "relaxed_force_constant_N_per_m": 292, "ligand's_intrinsic_charge_e": -0.29}], "angles_degrees": {"F–As–N": [93, 103], "N–As–N": [96]}, "centre's_charge_e": {"intrinsic": 1.09, "Bader": 1.65}, "dipole_moment_D": 2.27, "highest_filled_level_eV": -6.26, "orbital_gap_eV": 5.98, "zero_point_energy_kJ_per_mol": 438.7, "entropy_at_298_K_J_per_mol_K": 439, "strongest_harmonic_infrared_bands_[cm⁻¹,km/mol]": [[610, 76], [970, 166], [2965, 220], [3000, 160], [3052, 128]], "atoms_Å": "As 0.000 0.000 0.000; F -0.731 1.261 1.012; C -1.249 -1.911 1.724; N -0.050 -1.449 1.068; C 1.181 -1.849 1.705; H -1.301 -3.005 1.696; H -1.277 -1.597 2.775; H -2.123 -1.507 1.215; H 1.289 -2.939 1.682; H 1.227 -1.528 2.754; H 2.037 -1.418 1.181; C -1.555 -1.499 -1.740; N -1.596 -0.341 -0.871; C -2.195 0.809 -1.516; H -2.578 -1.793 -1.995; H -1.020 -1.318 -2.686; H -1.081 -2.338 -1.230; H -1.689 1.096 -2.452; H -3.235 0.578 -1.764; H -2.194 1.661 -0.839"}}, {"species": "HNMe2", "name": "dimethylamine", "formula": "C2H7N", "smiles": "CNC", "spin": "singlet"}], "run_times": ["search over shapes, conformers and spins, with the learned potential OrbMol-v2, 4 runs (2 to 28 atoms): 10 to 231 s each on 4 vCPUs (AMD EPYC).", "PBE0-D3(BJ) relaxations and vibrations, in the DFT code (28 atoms): 178 s on 16 vCPUs (AMD EPYC).", "single points in four functionals, with PBE0's charges and bond orders, in the DFT code, 2 runs (28 to 30 atoms): 124 to 144 s each on 16 vCPUs (AMD EPYC).", "PBE0-D3(BJ) relaxations and vibrations, in the DFT code, 2 runs (2 to 10 atoms): 4 to 17 s each on 4 vCPUs (AMD EPYC).", "single points in four functionals, with PBE0's charges and bond orders, in the DFT code, 2 runs (2 to 10 atoms): 9 to 28 s each on 4 vCPUs (AMD EPYC).", "PBE0-D3(BJ) relaxations and vibrations, in the DFT code (20 atoms): 263 s on 8 vCPUs (AMD EPYC).", "single points in four functionals, with PBE0's charges and bond orders, in the DFT code (20 atoms): 114 s on 8 vCPUs (AMD EPYC).", "CCSD(T) in a triple-zeta basis, and MP2 in a quadruple-zeta one, in the DFT code, 2 runs (28 to 30 atoms): 34 to 56 s each on one H200.", "CCSD(T) in a triple-zeta basis, and MP2 in a quadruple-zeta one, in the DFT code (2 atoms): 3 s on 4 vCPUs (AMD EPYC).", "CCSD(T) in a triple-zeta basis, and MP2 in a quadruple-zeta one, in the DFT code (20 atoms): 651 s on 16 vCPUs (AMD EPYC).", "CCSD(T) in a triple-zeta basis, and MP2 in a quadruple-zeta one, in the DFT code (10 atoms): 11 s on 8 vCPUs (AMD EPYC).", "search for the saddle point, with the learned potential OrbMol-v2 (30 atoms): 699 s on 4 vCPUs (AMD EPYC).", "PBE0-D3(BJ) saddle search and vibrations, in the DFT code (30 atoms): 434 s on 16 vCPUs (AMD EPYC)."]}